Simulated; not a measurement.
{"formula": "Tl2Cr3Te6", "space_group": "C2/m", "property": "magnetic ground state among collinear orders", "method": {"name": "r²SCAN+rVV10", "program": "dft", "known_error": "On metals of V to Ni other than oxides and halides in our tests, it told rightly whether a magnet has a net moment or is an antiferromagnet in 82 of 96, made strong magnets' net moments 14% too large on average, and gave moments to 13 of 22 that have no magnetic order. Its competing phases and elements may have used any of our builds. Put on one zero, their energies agreed within 0.13 meV per atom in nine of ten, but about one magnetic run in fifty ended in another state."}, "notes": ["The moments are spins alone, and a site's is that within a sphere whose radius is about 0.4 of its atom's shortest bond.", "A label such as Cr1 counts that element's sites, in the structure's order.", "The values with spin–orbit coupling rest on a further run, with no atom moved and the spins started along c. All the others leave it out.", "The polarisation is averaged over about 0.1 eV.", "Moments that are too large can reverse the polarisation's sign, as they do in iron.", "In our tests, without rVV10, r²SCAN made most magnetic metals' net moments too large, a few by over half. A weak moment can be several times too large, and even a large one may not be real."], "caution": "Some of these results are doubtful; see the notes after them.", "structure": {"cell": {"a": 6.92, "b": 12.016, "c": 8.123, "beta": 106.89}, "sites": [["Tl", "4g", 0, 0.1644, 0], ["Cr", "2c", 0, 0, 0.5], ["Cr", "4h", 0, 0.3295, 0.5], ["Te", "4i", 0.2711, 0, 0.3116], ["Te", "8j", 0.2329, 0.1657, 0.6919]], "relaxed_in": "r²SCAN+rVV10", "starting_structure": "a calculated one from the Alexandria database"}, "values": {"magnetic_order": "ferromagnetic", "kind_of_order_is_decided_in_this_method": false, "net_moment_μB_per_formula_unit": 8.47, "magnetisation_T": 0.31, "site_moments_μB": {"Tl": -0.04, "Cr1": 3.15, "Cr2": 3.14, "Te1": -0.16, "Te2": -0.17}, "spin_polarisation_at_fermi_level_percent": 35, "with_spin_orbit": {"sizes_of_spin_moments_μB": {"Cr": 3.15, "Te": 0.16}, "net_spin_moment_μB_per_formula_unit": 8.62}, "without_it_on_the_same_k_points": {"sizes_of_spin_moments_μB": {"Cr": 3.14, "Te": 0.17}, "net_spin_moment_μB_per_formula_unit": 8.45}, "list_of_orders": [{"order": "parallel spins", "energy_meV_per_magnetic_atom": 0}, {"order": "spins opposed in none of the Cr2–Cr2 pairs at 3.95 Å, none of the Cr1–Cr2 pairs at 3.96 Å and all of the Cr2–Cr2 pairs at 8.08 Å", "energy_meV_per_magnetic_atom": 4.6}, {"order": "spins opposed in 1/4 of the Cr2–Cr2 pairs at 3.95 Å, half of the Cr1–Cr2 pairs at 3.96 Å and 1/4 of the Cr2–Cr2 pairs at 8.08 Å", "energy_meV_per_magnetic_atom": 37}, {"order": "spins opposed in all of the Cr2–Cr2 pairs at 3.95 Å, all of the Cr1–Cr2 pairs at 3.96 Å and none of the Cr2–Cr2 pairs at 8.08 Å", "energy_meV_per_magnetic_atom": 56}]}, "ground_state": {"method": "r²SCAN+rVV10", "program": "dft", "energy_above_hull_meV_per_atom": 9}, "notes_on_the_results": {"notes": ["By their coarse meshes of k-points, the list's energies can be several meV off.", "The magnetic order is undecided, since the lowest states are too close to rank with confidence. One of them has opposed spins and no net moment, and the values are for another.", "This is the lowest state found from 13 collinear starts. The list's distances and energies, per Cr, are from rougher runs with fewer k-points, on the structure relaxed from parallel spins. With the two compared states relaxed and with the full k-points, the best other state lies 2.7 meV per Cr higher. The list leaves out further states, from +55 up."]}}